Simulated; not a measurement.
{"formula": "SrPd4P2", "space_group": "Cmmm", "property": "orbital make-up of the electronic states", "method": {"name": "r²SCAN, with Löwdin's projections of the states", "program": "our DFT code", "known_error": "In our tests on 61 crystals, our DFT code and VASP agreed within 0.05 eV on a centre and 1 point on a share nine times in ten, but another choice of orbitals often changes a share by 10 to 60% of itself, and typically moves a centre by 0.1 eV, or by 0.3 for an early metal's d and 0.7 for a metal's p."}, "notes": ["Our DFT code projects the states on free atoms' orbitals, made orthogonal by Löwdin's method, and our own script averages over energy, so counts and shares are approximate.", "A shell's centre is the mean energy of the middle 80% of its filled states, over all its element's atoms, and its marks are the means around their 10% and 90% points. Its count includes its share of the bonds, so a formally empty shell has one too.", "Energies are from the Fermi level, and states are counted down to −12 eV, or −17 for P 3p. A shell may have gaps between its marks, so its centre is a mean and needn't be a level. Weight in a distant band can pull a mark far out, and the centre too.", "Densities of states are of both spins, and are converged to about 5%, except beside narrow peaks and in dips. Those at the Fermi level are averaged over about 0.1 eV, so beside a steep edge they take in its tail.", "The rest of the states lies in shells that aren't named, such as most elements' outer s, or in no orbital, as between the atoms. Most metals' empty p shells aren't projected on, so their neighbours' counts and shares take in part of that weight.", "The empty d shell of Sr is projected on for the shares, and not for the counts.", "The d shell of Sr is wide enough to take in part of the neighbours' states, so its weight at the Fermi level can be too high."], "caution": "The crystal's structure or ground state is in some doubt; see the notes after the results.", "values": {"filled_shells": {"Pd 4d": {"electrons_per_atom": 9.3, "centre_eV": -3.07, "lower_mark_eV": -5.1, "upper_mark_eV": -1.3}, "P 3p": {"electrons_per_atom": 3.7, "centre_eV": -4.41, "lower_mark_eV": -6.8, "upper_mark_eV": -0.7}}, "states_at_the_fermi_level_per_eV_per_atom": 0.44, "mean_states_per_eV_per_atom_in_ranges_from_the_fermi_level": {"−1.5 to 0 eV": 0.59, "−0.3 to 0 eV": 0.46, "0 to 0.3 eV": 0.37, "0 to 1.5 eV": 0.33}, "shares_at_the_fermi_level_percent": {"Pd 4d": 49, "P 3p": 28, "Sr 4d": 11, "the rest": 12}, "states_at_the_fermi_level_per_eV_per_atom_of_its_element": {"Sr 4d": 0.34, "Pd 4d": 0.38, "P 3p": 0.44}}, "structure": {"cell": {"a": 4.238, "b": 13.04, "c": 4.266}, "sites": [["Sr", "2a", 0, 0, 0], ["Pd", "4i", 0, 0.3254, 0], ["Pd", "4j", 0, 0.1787, 0.5], ["P", "4j", 0, 0.4081, 0.5]], "relaxed_in": "r²SCAN", "starting_structure": "a calculated one from the Alexandria database"}, "ground_state": {"method": "r²SCAN", "program": "our DFT code", "energy_above_hull_meV_per_atom": 57, "magnetic_order": "none"}, "notes_on_the_results": {"notes": ["Within 1.5 eV of the Fermi level the density of states, per eV and atom and averaged over about 0.1 eV, is highest (0.77) at −0.55 eV. Within 1.5 eV of the Fermi level it is lowest (0.26) at the upper end of that range.", "The remaining notes are on the crystal's structure and ground state.", "The crystal lies 57 meV per atom above another structure of this formula, one built by analogy with a form of CePt₄P₂, in space group Pnma."]}, "run_times": {"this_property": ["Our DFT code, r²SCAN single point with density of states, 2 runs (7 atoms, 648 k-points, 16×16×16 k-mesh for the density of states): 38 to 45 s each on 16 vCPUs (Intel Xeon).", "Of these, the runs added for the analysis of the shells (methods run: r²SCAN) used 10 vCPU-minutes.", "Of these, the runs added for the analysis of the Fermi level (methods run: r²SCAN) used 12 vCPU-minutes.", "A calculation may also rest on runs that weren't added for it."]}}